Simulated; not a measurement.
{"formula": "AcZnSbO5", "space_group": "C2/c", "property": "orbital make-up of the electronic states", "method": {"name": "r²SCAN, with Löwdin's projections of the states", "program": "our DFT code", "known_error": "In our tests on 61 crystals, our DFT code and VASP agreed within 0.05 eV on a centre and 1 point on a share nine times in ten, but another choice of orbitals often changes a share by 10 to 60% of itself, and typically moves a centre by 0.1 eV, or by 0.3 for an early metal's d and 0.7 for a metal's p."}, "notes": ["Our DFT code projects the states on free atoms' orbitals, made orthogonal by Löwdin's method, and our own script averages over energy, so counts and shares are approximate.", "A shell's centre is the mean energy of the middle 80% of its filled states, over all its element's atoms, and its marks are the means around their 10% and 90% points. Its count includes its share of the bonds, so a formally empty shell has one too.", "What a shell has below the lowest energy that is counted, as in the 2s bands of N, O and F, is left out, so its count can be short.", "In our tests against measurement (in arXiv:1505.05245 and arXiv:2007.11150), r²SCAN put the d states of Zn and Cd 1.6 to 3.2 eV too high.", "Energies are from the valence-band top, and states are counted down to −12 eV, or −17 for Zn 3d and Sb 5s. A shell may have gaps between its marks, so its centre is a mean and needn't be a level. Weight in a distant band can pull a mark far out, and the centre too.", "The shares of the highest filled and the lowest empty state are means over any states that are degenerate with them. Those within 0.3 eV can differ, since a flatter band nearby can outweigh that state.", "The d shell of Ac is wide enough to take in part of the neighbours' states, so its weight in the filled states can be too high.", "The f shell of Ac is empty in the free atom, so its count is mixed in from other states, and its weight in the filled states depends much on the projection.", "These states are calculated without spin–orbit coupling, which would split Sb 5p.", "The remaining notes are on the crystal's structure and ground state.", "The gap in r²SCAN is typically 20 to 30% too narrow, by our tests."], "caution": "Some of these results are doubtful; see the notes after them.", "values": {"filled_shells": {"Zn 3d": {"electrons_per_atom": 9.9, "centre_eV": -4.17, "lower_mark_eV": -5.1, "upper_mark_eV": -1.7}, "Ac 6d": {"electrons_per_atom": 1.0, "centre_eV": -2.53, "lower_mark_eV": -4.9, "upper_mark_eV": -0.9}, "Ac 5f": {"electrons_per_atom": 0.4, "centre_eV": -2.12, "lower_mark_eV": -5.6, "upper_mark_eV": -0.5}, "Sb 5s": {"electrons_per_atom": 0.7, "centre_eV": -7.86, "lower_mark_eV": -9.0, "upper_mark_eV": -4.3}, "Sb 5p": {"electrons_per_atom": 1.0, "centre_eV": -4.48, "lower_mark_eV": -6.2, "upper_mark_eV": -2.4}, "O 2p": {"electrons_per_atom": 5.0, "centre_eV": -2.08, "lower_mark_eV": -5.4, "upper_mark_eV": -0.4}}, "shares_within_0.3_eV_of_the_valence_band_top_percent": {"O 2p": 86, "Zn 3d": 8, "Ac 5f": 1, "Ac 6d": 1, "the rest": 3}, "shares_within_0.3_eV_of_the_conduction_band_bottom_percent": {"Sb 5s": 22, "O 2p": 18, "Ac 5f": 1, "Ac 6d": 1, "the rest": 58}, "shares_of_the_highest_filled_state_percent": {"O 2p": 90, "Zn 3d": 7, "Ac 5f": 1, "the rest": 2}, "shares_of_the_lowest_empty_state_percent": {"Sb 5s": 21, "O 2p": 15, "Ac 5f": 1, "Ac 6d": 1, "the rest": 62}}, "structure": {"cell": {"a": 6.713, "b": 9.56, "c": 7.382, "beta": 110.17}, "sites": [["Zn", "4e", 0, 0.3134, 0.25], ["Ac", "4e", 0, 0.6614, 0.25], ["Sb", "4a", 0, 0, 0], ["O", "4e", 0, 0.9296, 0.25], ["O", "8f", 0.0986, 0.1932, 0.0875], ["O", "8f", 0.1959, 0.4445, 0.4344]], "relaxed_in": "r²SCAN", "starting_structure": "a calculated one from the Alexandria database"}, "ground_state": {"method": "r²SCAN", "program": "our DFT code", "energy_above_hull_meV_per_atom": 6, "magnetic_order": "none"}, "notes_on_the_results": {"notes": ["The rest of the states lies in shells that aren't named, such as most elements' outer s, or in no orbital, as between the atoms. At the conduction-band bottom it is so large that the named shells are a poor description. Most metals' empty p shells aren't projected on, so their neighbours' counts and shares take in part of that weight."]}, "run_times": {"this_property": ["Our DFT code, r²SCAN single point with density of states (16 atoms, 100 k-points, 968-point k-mesh for the density of states): 30 s on 16 vCPUs (AMD EPYC)."]}}